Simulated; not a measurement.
{"formula": "Cu3Ag", "space_group": "C2/c", "property": "orbital make-up of the electronic states", "method": {"name": "r²SCAN, with Löwdin's projections of the states", "program": "our DFT code", "known_error": "In our tests on 61 crystals, our DFT code and VASP agreed within 0.05 eV on a centre and 1 point on a share nine times in ten, but another choice of orbitals often changes a share by 10 to 60% of itself, and typically moves a centre by 0.1 eV, or by 0.3 for an early metal's d and 0.7 for a metal's p."}, "notes": ["Our DFT code projects the states on free atoms' orbitals, made orthogonal by Löwdin's method, and our own script averages over energy, so counts and shares are approximate.", "A shell's centre is the mean energy of the middle 80% of its filled states, over all its element's atoms, and its marks are the means around their 10% and 90% points. Its count includes its share of the bonds, so a formally empty shell has one too.", "Energies are from the Fermi level, and states are counted down to −12 eV. A shell may have gaps between its marks, so its centre is a mean and needn't be a level. Weight in a distant band can pull a mark far out, and the centre too.", "Densities of states are of both spins, and are converged to about 5%, except beside narrow peaks and in dips. Those at the Fermi level are averaged over about 0.1 eV, so beside a steep edge they take in its tail."], "caution": "Some of these results are doubtful; see the notes after them.", "values": {"filled_shells": {"Cu 3d": {"electrons_per_atom": 9.8, "centre_eV": -2.78, "lower_mark_eV": -4.3, "upper_mark_eV": -1.8}, "Ag 4d": {"electrons_per_atom": 9.8, "centre_eV": -5.39, "lower_mark_eV": -6.5, "upper_mark_eV": -3.0}}, "states_at_the_fermi_level_per_eV_per_atom": 0.27, "mean_states_per_eV_per_atom_in_ranges_from_the_fermi_level": {"−1.5 to 0 eV": 0.31, "−0.3 to 0 eV": 0.25, "0 to 0.3 eV": 0.29, "0 to 1.5 eV": 0.26}, "shares_at_the_fermi_level_percent": {"Cu 3d": 24, "Ag 4d": 4, "the rest": 71}, "states_at_the_fermi_level_per_eV_per_atom_of_its_element": {"Cu 3d": 0.088, "Ag 4d": 0.048}}, "structure": {"cell": {"a": 9.139, "b": 5.283, "c": 4.598, "beta": 110.66}, "sites": [["Cu", "4e", 0, 0.1229, 0.25], ["Cu", "8f", 0.2456, 0.1184, 0.7308], ["Ag", "4e", 0, 0.6358, 0.25]], "relaxed_in": "r²SCAN", "starting_structure": "a calculated one from the Open Quantum Materials Database"}, "ground_state": {"method": "r²SCAN", "program": "our DFT code", "energy_above_hull_meV_per_atom": 105, "magnetic_order": "none"}, "notes_on_the_results": {"notes": ["Within 1.5 eV of the Fermi level the density of states, per eV and atom and averaged over about 0.1 eV, is highest (0.42) at the lower end of that range. Within 1.5 eV of the Fermi level it is lowest (0.24) at +1.10 eV.", "The rest of the states lies in shells that aren't named, such as most elements' outer s, or in no orbital, as between the atoms. At the Fermi level it is so large that the named shells are a poor description. Most metals' empty p shells aren't projected on, so their neighbours' counts and shares take in part of that weight.", "The remaining notes are on the crystal's structure and ground state.", "Another structure of this formula, one from OQMD in space group P4/nmm, lies 47 meV per atom below the crystal."]}, "run_times": {"this_property": ["Our DFT code, r²SCAN single point with density of states (8 atoms, 8×8×8 k-mesh, 15×15×15 k-mesh for the density of states): 54 s on 16 vCPUs (Intel Xeon)."]}}